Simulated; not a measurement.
{"formula": "Sc3RuC4", "space_group": "C2/m", "property": "Seebeck coefficient against doping and temperature", "of": {"carriers": "electrons"}, "method": {"name": "Boltzmann equation at a constant relaxation time, on HSE06's bands with spin–orbit coupling, as our own script fitted them to its levels and r²SCAN's", "program": "The DFT code and BoltzTraP2 26.3.1", "known_error": "In our tests on five undoped semimetals at 300 K, it had the wrong sign in two, and missed the measured coefficients by 8 to 79 μV/K, while it gave another, Fe₂VAl, a false gap of about 1 eV. In later tests with the DFT code on ScAs and WSi₂, whose bands overlap by over 1 eV, it had the right signs, and missed their small coefficients by up to 7 μV/K. Our only test on a doped crystal whose bands overlap by over 0.1 eV in r²SCAN was Cu₃SbSe₄, which is really a semiconductor, and there it missed measured coefficients by up to 370 μV/K."}, "notes": ["Each mass is that of one parabolic band with as many electrons and the same conductivity or Seebeck coefficient. Those are of the electrons alone, and count the undoped crystal's own among them.", "The values without an axis are for grains of all orientations side by side. In so low a symmetry the axes are the conductivity's principal ones, which are found anew at each doping and temperature.", "While one sign of carrier conducts, the coefficient depends on how the relaxation time changes with energy, and not on its length. The second set of values has scattering in proportion to the density of states, which in doped crystals missed measurements by more, nearly always falling short, and sometimes had the wrong sign. Among undoped semimetals it had the measured sign in CoSi, NbP, NbAs, TaAs and ScAs, but on r²SCAN's bands not in Fe₂VAl.", "Doping only moves the Fermi level in the static crystal's bands, which is crude at 10²¹ per cm³. Phonon drag and polarons are left out, and whether the crystal can be so doped or so heated isn't calculated."], "caution": "Some of these results are doubtful; see the notes after them.", "structure": {"cell": {"a": 12.803, "b": 4.471, "c": 6.678, "beta": 105.13}, "sites": [["Sc", "2a", 0, 0, 0], ["Sc", "2c", 0, 0, 0.5], ["Sc", "4i", 0.3094, 0, 0.4044], ["Sc", "4i", 0.3113, 0, 0.9061], ["Ru", "4i", 0.4997, 0, 0.2641], ["C", "8j", 0.1285, 0.1596, 0.315], ["C", "8j", 0.1294, 0.1592, 0.8138]], "relaxed_in": "r²SCAN", "starting_structure": "a measured one from the Crystallography Open Database"}, "values": {"seebeck_coefficient_microvolt_per_K": null}, "ground_state": {"method": "r²SCAN", "program": "dft", "energy_above_hull_meV_per_atom": 0, "magnetic_order": "none"}, "notes_on_the_results": {"notes": ["The fit to HSE06's levels misses by more than our check allows. The interpolation misses further points by about 13 meV and puts a band edge 51 meV beyond every calculated level, which is more than our check allows. So the figures are only a guide, and aren't counted as this crystal's values.", "The bands are r²SCAN's, corrected by a fit to HSE06's own levels at 66 k-points. Near the edges the fit misses a point that is left out of it by about 103 meV, on average.", "The bands have an overlap of 1.03 eV, against an overlap of 0.81 eV in r²SCAN with spin–orbit coupling. A narrow gap or an overlap can change much with the method, and these results with it. HSE06 was made self-consistent on a thin k-mesh, which can widen a narrow gap by about 0.05 eV.", "Within 0.3 eV of their bottom, the conduction bands have minima at the zone-boundary point k = (1, 0, −0.5) (one valley). Here k is in the reciprocal axes of the conventional cell. Valleys with a barrier of under 15 meV between them count as one.", "BoltzTraP2 interpolated the bands from 591 k-points that symmetry leaves distinct, and misses further points in and around the overlap by about 13 meV.", "If the real crystal has a gap, even HSE06 may leave it too narrow or closed, since the structure was relaxed without one, which can move the bonds that set it.", "The undoped crystal's own electrons and holes change the coefficient by 10 μV/K or more up to 10²¹ per cm³ at 300 K, up to 10²¹ at 600 K and up to 10²¹ at 900 K, and the second set's often at heavier doping and lower temperature too. Those values, of which some even have their sign reversed, hang on the overlap, and on giving electrons and holes the same relaxation time.", "The undoped values hang on the overlap, and the coefficient above all on the assumption that electrons and holes have the same relaxation time.", "The highest power factor is sought among the dopings of 10¹⁷ to 10²¹ per cm³ that give the coefficient the carriers' own sign, and leave the Fermi level within 0.5 eV of the overlap. At 300, 600 and 900 K it is still rising at one of those limits. At 300, 600 and 900 K its coefficient is under 100 μV/K in size, so the carriers' own conduction of heat would leave a poor thermoelectric."]}, "run_times": {"this_property": ["r²SCAN+SOC single point with band energies, 10 runs (16 atoms, 288 k-points): from 22 s (bands at 36 k-points) to 53 s (bands at 102 k-points) on 16 vCPUs (AMD EPYC), summing to 7.1 min.", "Gaussian-process model of a hybrid's correction to the bands, 5 runs: 1 to 2 s each on 4 vCPUs (AMD EPYC), summing to 8 s.", "HSE06+SOC single point with band energies, 4 runs (16 atoms, 30 k-points, light settings): from 1.7 min to 2.4 min (both of those: bands at 12 k-points) on 16 vCPUs (AMD EPYC), summing to 8.0 min.", "BoltzTraP2, band interpolation and Boltzmann transport (16 atoms, 14 bands, 591 irreducible k-points): 8 s on 4 vCPUs (AMD EPYC).", "BoltzTraP2, band interpolation and search for valleys (16 atoms, 14 bands, 591 irreducible k-points): 6 s on 4 vCPUs (AMD EPYC).", "Together these used 4.1 vCPU-hours."]}}